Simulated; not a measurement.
{"formula": "CsTlBr3", "space_group": "R-3", "property": "band gap", "method": {"name": "HSE06, without phonons or spin–orbit coupling, but for the values that name the coupling", "program": "dft", "known_error": "In our tests on 150 semiconductors to which it gave 1 to 4 eV, HSE06 missed the measured gap by 0.3 eV on average, and was up to about 1 eV too narrow in ionic ones."}, "notes": ["HSE06's band edges were sought on its k-mesh, at points where the ground state's bands lie at or near their edges, and where its own levels pointed to a narrower gap. So a place that symmetry doesn't fix is usually taken from those bands, and is only rough.", "The change that spin–orbit coupling makes to the gap is from HSE06 made self-consistent with it.", "Coordinates of k are in the reciprocal axes of the conventional cell."], "values": {"band_gap_eV": 1.04, "gap_type": "indirect", "valence_top_at": "zone-boundary point k = (0, 0.5, 1)", "conduction_bottom_at": "zone-boundary point k = (0.5, 0, 0.5)", "least_direct_gap_eV": 1.65, "least_direct_gap_at": "near k = (0.68, −0.32, 0.31)", "band_gap_with_spin_orbit_eV": 1.01, "least_direct_gap_with_spin_orbit_eV": 1.63}, "structure": {"cell": {"a": 8.32, "c": 19.149}, "sites": [["Cs", "6c", 0, 0, 0.2503], ["Tl", "3a", 0, 0, 0], ["Tl", "3b", 0, 0, 0.5], ["Br", "18f", 0.0253, 0.4558, 0.749]], "relaxed_in": "r²SCAN+rVV10", "starting_structure": "a calculated one from the Open Quantum Materials Database"}, "ground_state": {"method": "r²SCAN+rVV10", "program": "dft", "energy_above_hull_meV_per_atom": 18, "band_gap_eV": 0.72, "band_gap_with_spin_orbit_eV": 0.69, "magnetic_order": "none"}, "run_times": {"this_property": ["HSE06 single point with band energies, 2 runs (10 atoms): 17 s (50 k-points, bands at 4 k-points) and 24 s (16 k-points, bands at 2 k-points) on 16 vCPUs.", "HSE06+SOC single point with band energies (10 atoms, 16 k-points, bands at 2 k-points): 2.2 min on 16 vCPUs (Intel Xeon).", "Together these used 46 vCPU-minutes."]}}